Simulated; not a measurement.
{"formula": "MnTiO3", "space_group": "R-3", "property": "relaxed structure and ground state", "method": {"name": "r²SCAN+U (U = 1.7 eV on Mn and 1.4 eV on Ti)", "program": "dft", "in_general": "The crystal is relaxed with density functional theory in a plane-wave PAW code, using r²SCAN+U, with spin. That is r²SCAN, a meta-GGA functional, with Dudarev's U of 1.4 eV on Ti, 1 eV on V, 1 eV on Cr, 1.7 eV on Mn, 2.5 eV on Fe, 2.3 eV on Co, 2.4 eV on Ni, 2.7 eV on Mo and 3 eV on W. DFT starts from a learned potential's guess (PET-MAD or PET-OMat) where that lies near the starting structure, and from the starting structure too where the guess goes far. A few collinear magnetic orders are tried wherever a moment survives, and the relaxation keeps the starting symmetry unless such an order, or an order of the orbitals, lowers it. All this is at 0 K, for perfectly ordered crystals, without zero-point energy, spin–orbit coupling or long-range dispersion forces. Each U acts on the metal's d orbitals, made orthogonal to its neighbours' orbitals. Shinagawa et al. fitted the values to oxides' enthalpies and cathodes' voltages (2026, arXiv:2611.35542), and we refitted V's and Fe's to measured enthalpies, since theirs act on other orbitals and are too strong on these. With a U the d electrons can settle in several states. So where a magnetic ion's electrons have a choice of orbitals, or a magnet has little or no gap, the DFT code searches for the lowest state within the cell. Where its orbitals have less symmetry than the crystal, the atoms are free to follow. Bonding puts some charge into orbitals that are formally empty, most often under 0.4 of an electron for each orbital and spin, but up to about 0.75 in those that point at the anions around trivalent or tetravalent Mn or Ni. So a d shell's printed occupations add up to more than its ion's count, by about 0.3 for a divalent ion in an oxide, 1 for a trivalent one, 2 for a tetravalent one, and 2 to 4.5 where it is formally empty.", "caveats": ["The reference energies of O₂, F₂, Cl₂ and each metal with a U, and most values of U, were fitted to measured formation enthalpies, which may have included this crystal's."]}, "values": {"volume_Å3_per_atom": 10.91, "density_g_per_cm3": 4.59, "formation_energy_eV_per_atom": -2.84, "band_gap_eV": 2.64, "least_direct_gap_eV": 2.69, "magnetic_order": "antiferromagnetic", "net_spin_moment_μB_per_formula_unit": 0.0, "largest_atomic_spin_moment_μB": 4.15}, "structure": {"cell": {"a": 5.143, "c": 14.29}, "sites": [["Mn", "6c", 0, 0, 0.1408], ["Ti", "6c", 0, 0, 0.3525], ["O", "18f", 0.015, 0.3775, 0.9227]], "relaxed_in": "r²SCAN+U (U = 1.7 eV on Mn and 1.4 eV on Ti)", "starting_structure": "a measured one from the Crystallography Open Database", "before_relaxation": {"space_group": "R-3", "cell": {"a": 5.139, "c": 14.286}, "sites": [["Mn", "6c", 0, 0, 0.1398], ["Ti", "6c", 0, 0, 0.3522], ["O", "18f", 0.0133, 0.3759, 0.9241]]}}, "measured": ["Measured at an unlisted temperature: a = 5.139 Å and c = 14.286 Å (Liferovich and Mitchell, Physics and Chemistry of Minerals, 2005; COD 9007384). The relaxed volume is 0.2% larger. In the measured cell, the relaxed fractional coordinates put every atom within 0.03 Å of its measured place."], "notes_on_the_results": {"notes": ["Relaxed MnTiO₃: space group R-3, 10 atoms in the primitive cell, 10.91 Å³ per atom, 4.59 g/cm³", "Neighbours: Mn has 6 O (3 at 2.11 and 3 at 2.27 Å) [MnO₆ octahedron, angles 73 to 103°]. Ti has 6 O (3 at 1.88 and 3 at 2.09 Å) [TiO₆ octahedron, uneven bonds, angles 81 to 102°]. O has 2 Ti at 1.88 and 2.09 Å and 2 Mn at 2.11 and 2.27 Å. The shortest Ti–Ti distance is 3.02 Å, Mn–Ti 3.02 Å and Mn–Mn 3.06 Å.", "Formation energy: −2.840 eV per atom, from Mn's fitted energy, Ti's fitted energy and O₂'s fitted energy.", "Magnetism: antiferromagnetic, with no net moment. Spins are opposed in all of the Mn–Mn pairs at 3.06 Å and in all at 4.03 Å. The spins form alternating (012) layers, 1.6 to 2.1 Å apart. The moments within atomic spheres, whose radii are about 0.4 of each atom's shortest bond and so grow with it, are Mn ±4.15 μB.", "This is the lowest state found from eight collinear starts. On the structure relaxed from parallel spins, rougher runs with fewer k-points give the states these energies in meV per Mn, by the share of Mn–Mn pairs that are opposed: this order (all at 3.07 Å and all at 3.98 Å), −27; all at 3.07 Å and none at 3.98 Å, −27; 2/3 at 3.07 Å and none at 3.98 Å, −21; 2/3 at 3.07 Å and all at 3.98 Å, −18.9; parallel, 0. With each relaxed and with the full k-points, this state lies 29 meV per Mn below parallel spins. The list leaves out further states, from −11.6 up.", "Occupations of the d shells' natural orbitals, out of 1 for each spin, with U = 1.7 eV on Mn and 1.4 eV on Ti: Mn, majority 0.99 × 3, 0.98 × 2 and minority 0.09 × 2, 0.04, 0.03 × 2; Ti, majority 0.29 × 2, 0.18, 0.17 × 2 and minority 0.29 × 2, 0.18 × 2, 0.16.", "Band gap (r²SCAN+U): 2.64 eV, indirect, from a point near k = (0.43, −0.03, 0.73) to a point near k = (0.09, 0.39, 0.54). The least direct gap is 2.69 eV, at a point near k = (0.08, 0.4, 0.08). Here k is in the reciprocal axes of the conventional cell."]}, "run_times": {"this_calculation": ["r²SCAN+U single point, 11 runs (spin-polarised): from 7 s (10 atoms, 4×4×4 k-mesh, light settings) to 40 s (10 atoms, 7×7×7 k-mesh) on 4 vCPUs, summing to 3.3 min.", "r²SCAN+U relaxation, 2 runs (10 atoms, 98 k-points, spin-polarised): 17 s (7 steps) and 31 s (8 steps) on 16 vCPUs (AMD EPYC).", "r²SCAN+U single point with band energies, 3 runs (10 atoms, 7×7×7 k-mesh, spin-polarised): from 11 s (bands at 45 k-points) to 19 s (bands at 60 k-points) on 16 vCPUs, summing to 45 s.", "Together these used 38 vCPU-minutes."]}}